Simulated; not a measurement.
{"material": "amorphous SiO₂/largely crystalline HfO₂ with an oxide layer of 75% Ba and 25% Sr", "family": "dipole layers between amorphous silica and largely crystalline hafnia", "design": {"dopant": "Sr", "codopant": "Ba", "share": 75}, "added_cations_1e14_per_cm2": {"Ba": 5.44, "Sr": 1.81}, "method": "Learned potentials made this structure. NEP89 quenched the two films, and PET-MAD relaxed them, and then, with every mass set to 25 u, melted the middle of the stack at 5000 K, held it at 3200 K for 4.5 ps, cooled it to 1400 K in 9 ps and then to 100 K, and relaxed it. r²SCAN at 500 eV (PAW, Γ point, dipole correction) then relaxed it for up to 12 steps, towards 0.12 eV/Å. Atoms tagged 0 stayed where the potentials put them, and those tagged 2 moved as one body. The undoped stacks' and crystalline oxides' values were calculated beforehand in the DFT code, with the same PAW files. A threshold shift is the vacuum step of a blank, which is the same stack with a layer of HfO₂, less this stack's.", "check_against_measurements": "This method missed its check: for six elements, differences between mean shifts were 0.32 V off, where 0.25 was allowed and predicting no change gives 0.44. That supports a large change's direction, and not its size. The other quantities are unchecked. No measured shift was compared for Ba. Measured with Sr alone, in other stacks: the most negative of five caps of unknown dose (Kirsch et al., Applied Physics Letters, 2008), whose shifts were 0.25 to 0.6 V in size (Sivasubramani et al., VLSI Symposium 2007).", "limits": "There is no silicon channel, gate metal or fixed charge, and the layer was put at the interface by hand. The potentials have no explicit long-range electrostatics. PET-MAD's energies favour large dipoles more than r²SCAN's do, so it probably exaggerates differences between layers. The slab's free faces can set its gap. The melt's height is fixed by an assumed volume for each oxide, which the added thickness mostly repeats.", "note": "This is one small glass. Its step scatters from glass to glass by 0.6 to 1.2 V, depending on the layer, so only the mean of many is a prediction. A state's shares are as the DFT code divides it among the atoms, and another division would give other shares.", "zero_of_the_shifts": "The blank only adds HfO₂ to HfO₂, which should shift nothing, yet its vacuum step lies 0.26 ± 0.05 V from that of the stack with no layer, for an unknown cause. So the zero of these shifts is unsure by about that much, and those from the blank were mostly more negative than the measured ones.", "threshold_shift_of_all_cells_V": {"mean": -1.369, "standard_error": 0.078, "cells": 128, "mean_from_the_stack_with_no_layer": -1.104}, "r2SCAN": {"vacuum_step_hafnia_less_silica_eV": -0.084, "slab_gap_eV": 3.758, "highest_filled_state_shares": {"O": 0.95, "Si": 0.0, "Hf": 0.05, "Ba": 0.0, "Sr": 0.0}, "lowest_empty_state_shares": {"O": 0.5, "Si": 0.05, "Hf": 0.21, "Ba": 0.22, "Sr": 0.03}, "threshold_shift_V": -1.919, "largest_force_left_eV_per_angstrom": 0.084, "dopants": {"Ba": {"effective_coordination_number": 5.46, "oxygen_bond_angstrom": 2.662, "share_of_its_oxygens_on_Si": 0.52, "share_of_its_oxygens_on_Hf": 0.52}, "Sr": {"effective_coordination_number": 5.39, "oxygen_bond_angstrom": 2.53, "share_of_its_oxygens_on_Si": 0.75, "share_of_its_oxygens_on_Hf": 0.25}}, "Si_O_Si_bridges": 43, "oxygens_on_one_Si": 10, "O_O_bonds": 0}, "structure_from_the_learned_potentials": {"cell_angstrom": [10.5, 10.5, 30.0], "elements": "O O Si O Si Si Si O O O O Si O O O O O O O Si O Si O Si O Si Si O O Si O Si O O O O O Si O O Si O Si Si O O Si O O O O Si Si O O O Si O Si O O O O O O O O Si O Si Si O Hf O O Hf O Hf O O Hf O Hf O O O O O Hf Hf O O Hf O O O O Hf O O Hf O O O O O O O Hf Hf O O O O Hf O Hf O Hf Hf O O Hf Hf Hf O O Hf O O Hf O Hf O O O O Hf O Hf O O O O Ba O Ba O Ba Ba Sr O O O O Ba Sr O Ba O", "tags": "0111000110110110100101010110110110111100010001011111101100011000100111012211111112222121122112112121121111221221212222211222112122222111221121211111111111111111", "positions_angstrom": [[1.367, 3.552, 9.201], [1.313, 5.474, 11.322], [6.778, 4.958, 9.76], [4.655, 4.782, 13.217], [2.68, 0.043, 7.406], [1.785, 3.06, 7.704], [7.221, 2.867, 6.089], [2.038, 8.735, 12.735], [8.449, 0.243, 11.367], [1.906, 1.447, 7.638], [6.692, 8.904, 11.646], [3.418, 8.145, 12.288], [5.672, 4.278, 8.793], [7.898, 9.973, 16.473], [4.662, 8.334, 13.358], [3.459, 10.0, 8.752], [1.719, 2.021, 16.538], [0.466, 3.497, 6.779], [2.461, 7.602, 8.731], [10.021, 6.963, 14.841], [6.526, 1.433, 5.688], [8.335, 9.608, 14.989], [8.234, 2.994, 7.442], [7.067, 10.206, 10.701], [9.153, 5.465, 6.712], [6.075, 9.075, 13.168], [5.213, 1.186, 12.338], [6.089, 9.77, 6.922], [5.93, 0.837, 10.898], [5.259, 3.561, 14.121], [8.081, 5.749, 9.03], [9.078, 1.033, 12.677], [3.504, 6.57, 11.985], [5.876, 3.805, 6.302], [0.806, 4.35, 13.921], [8.573, 0.446, 14.123], [5.789, 5.772, 10.824], [1.932, 4.08, 10.7], [10.291, 7.312, 8.025], [7.688, 7.738, 7.5], [4.943, 3.433, 7.613], [5.786, 2.573, 12.957], [8.811, 6.591, 7.832], [9.366, 3.856, 6.559], [3.839, 0.305, 6.258], [3.857, 8.784, 10.845], [5.399, 0.698, 6.654], [3.57, 4.317, 10.709], [7.473, 5.152, 13.062], [4.192, 2.978, 15.184], [9.603, 8.56, 14.898], [7.161, 5.518, 14.634], [8.198, 4.013, 12.117], [5.242, 8.067, 8.712], [7.42, 3.815, 10.717], [10.324, 6.663, 13.241], [3.756, 8.474, 9.283], [8.5, 3.417, 5.17], [6.584, 8.789, 8.089], [5.831, 0.143, 13.437], [6.089, 6.473, 15.287], [1.533, 9.385, 7.109], [3.312, 3.668, 7.402], [7.314, 9.8, 9.138], [6.62, 3.969, 15.017], [0.505, 9.265, 9.502], [5.182, 1.82, 7.845], [0.358, 5.175, 12.639], [9.592, 4.674, 11.769], [4.443, 5.323, 11.658], [1.046, 8.33, 8.288], [0.098, 0.606, 12.564], [8.465, 9.417, 23.296], [4.967, 0.353, 24.823], [8.47, 6.625, 20.998], [3.307, 2.994, 17.253], [1.449, 9.046, 21.12], [5.006, 5.073, 19.356], [8.42, 9.15, 21.193], [5.005, 9.175, 21.162], [10.235, 2.365, 20.572], [10.212, 5.285, 23.014], [1.46, 4.166, 23.3], [3.215, 0.029, 23.011], [3.213, 5.277, 23.005], [10.174, 6.245, 19.083], [10.215, 0.034, 23.003], [1.448, 3.882, 21.132], [1.478, 5.112, 19.395], [6.714, 6.753, 24.396], [1.462, 0.351, 24.824], [0.679, 6.628, 15.836], [5.009, 10.339, 19.416], [1.46, 2.794, 24.774], [3.27, 6.249, 19.072], [4.991, 6.646, 20.821], [4.959, 2.795, 24.778], [8.521, 5.123, 19.667], [3.212, 2.751, 22.818], [4.799, 4.469, 17.423], [6.731, 2.456, 20.71], [8.462, 5.605, 24.83], [3.481, 9.073, 19.023], [1.945, 4.614, 17.371], [3.217, 3.606, 19.263], [1.538, 1.37, 20.406], [10.213, 8.008, 22.817], [6.713, 8.006, 22.813], [6.695, 7.709, 20.721], [10.214, 6.755, 24.402], [4.964, 5.604, 24.819], [1.487, 6.599, 20.793], [10.215, 2.758, 22.816], [6.937, 3.713, 19.128], [3.214, 6.75, 24.393], [3.214, 8.003, 22.809], [10.215, 1.502, 24.398], [6.715, 0.034, 23.006], [6.715, 1.5, 24.401], [3.125, 2.426, 20.83], [8.467, 1.33, 21.037], [8.465, 0.352, 24.824], [1.464, 9.417, 23.295], [3.214, 1.5, 24.402], [10.277, 7.803, 20.638], [8.464, 3.859, 21.205], [8.463, 8.047, 24.769], [3.189, 7.801, 20.608], [4.963, 8.045, 24.767], [8.466, 2.793, 24.772], [4.963, 4.162, 23.299], [6.715, 5.281, 23.008], [8.464, 4.169, 23.301], [4.84, 1.332, 20.788], [6.766, 1.013, 19.151], [10.162, 3.809, 19.148], [1.466, 8.045, 24.768], [4.965, 9.416, 23.295], [5.062, 3.893, 21.097], [8.448, 10.357, 19.551], [1.466, 5.604, 24.825], [4.224, 1.258, 17.99], [6.709, 2.755, 22.82], [9.816, 8.93, 19.024], [1.348, 10.378, 18.146], [6.655, 9.008, 19.1], [1.84, 0.729, 10.569], [1.507, 2.919, 11.665], [6.614, 2.044, 16.898], [1.925, 1.879, 13.948], [10.374, 8.663, 11.768], [8.651, 6.007, 15.269], [7.198, 8.667, 14.248], [9.78, 1.195, 18.896], [6.826, 6.252, 19.038], [10.396, 3.926, 16.349], [7.31, 7.656, 17.11], [8.562, 2.565, 12.764], [3.298, 6.297, 15.95], [3.658, 1.111, 12.269]]}, "structure_after_r2SCAN": {"cell_angstrom": [10.5, 10.5, 30.0], "elements": "O O Si O Si Si Si O O O O Si O O O O O O O Si O Si O Si O Si Si O O Si O Si O O O O O Si O O Si O Si Si O O Si O O O O Si Si O O O Si O Si O O O O O O O O Si O Si Si O Hf O O Hf O Hf O O Hf O Hf O O O O O Hf Hf O O Hf O O O O Hf O O Hf O O O O O O O Hf Hf O O O O Hf O Hf O Hf Hf O O Hf Hf Hf O O Hf O O Hf O Hf O O O O Hf O Hf O O O O Ba O Ba O Ba Ba Sr O O O O Ba Sr O Ba O", "tags": "0111000110110110100101010110110110111100010001011111101100011000100111012211111112222121122112112121121111221221212222211222112122222111221121211111111111111111", "positions_angstrom": [[1.367, 3.552, 9.201], [1.333, 5.404, 11.332], [6.796, 4.924, 9.774], [4.682, 4.746, 13.241], [2.68, 0.043, 7.406], [1.785, 3.06, 7.704], [7.221, 2.867, 6.089], [2.011, 8.67, 12.765], [8.417, 0.028, 11.454], [1.906, 1.447, 7.638], [6.51, 8.827, 11.494], [3.402, 8.115, 12.304], [5.672, 4.278, 8.793], [7.809, 9.663, 16.392], [4.644, 8.356, 13.364], [3.459, 10.0, 8.752], [1.752, 1.621, 16.439], [0.466, 3.497, 6.779], [2.461, 7.602, 8.731], [10.142, 6.726, 14.835], [6.526, 1.433, 5.688], [8.346, 9.366, 14.928], [8.234, 2.994, 7.442], [7.039, 10.15, 10.69], [9.153, 5.465, 6.712], [6.077, 9.014, 13.069], [5.249, 1.131, 12.28], [6.089, 9.77, 6.922], [5.981, 0.854, 10.837], [5.266, 3.466, 14.08], [8.081, 5.749, 9.03], [9.081, 0.879, 12.7], [3.542, 6.548, 11.988], [5.876, 3.805, 6.302], [0.775, 4.143, 13.902], [8.71, 0.274, 14.188], [5.841, 5.73, 10.862], [1.997, 4.048, 10.695], [10.291, 7.312, 8.025], [7.688, 7.738, 7.5], [4.943, 3.433, 7.613], [5.759, 2.556, 12.84], [8.811, 6.591, 7.832], [9.366, 3.856, 6.559], [3.839, 0.305, 6.258], [3.783, 8.763, 10.844], [5.399, 0.698, 6.654], [3.622, 4.318, 10.689], [7.558, 5.015, 13.057], [4.217, 2.74, 15.068], [9.597, 8.29, 14.958], [7.28, 5.341, 14.649], [8.223, 3.864, 12.092], [5.242, 8.067, 8.712], [7.444, 3.746, 10.678], [10.363, 6.487, 13.219], [3.756, 8.474, 9.283], [8.5, 3.417, 5.17], [6.584, 8.789, 8.089], [5.953, 0.105, 13.362], [6.338, 6.381, 15.364], [1.533, 9.385, 7.109], [3.312, 3.668, 7.402], [7.314, 9.8, 9.138], [6.629, 3.822, 14.98], [0.505, 9.265, 9.502], [5.182, 1.82, 7.845], [0.38, 4.997, 12.624], [9.648, 4.456, 11.723], [4.481, 5.297, 11.685], [1.046, 8.33, 8.288], [0.106, 0.52, 12.478], [8.51, 8.888, 23.13], [5.012, -0.176, 24.657], [8.526, 6.125, 20.864], [3.34, 2.612, 17.118], [1.477, 8.552, 20.905], [5.085, 4.602, 19.251], [8.485, 8.647, 21.019], [5.028, 8.674, 20.972], [10.288, 1.871, 20.427], [10.257, 4.756, 22.848], [1.505, 3.637, 23.134], [3.26, -0.5, 22.846], [3.258, 4.748, 22.839], [10.182, 5.775, 18.886], [10.26, -0.494, 22.838], [1.492, 3.367, 20.983], [1.52, 4.623, 19.271], [6.759, 6.224, 24.23], [1.507, -0.178, 24.658], [0.837, 6.494, 15.811], [5.059, 9.862, 19.222], [1.505, 2.264, 24.608], [3.318, 5.806, 18.933], [5.035, 6.147, 20.683], [5.004, 2.266, 24.612], [8.562, 4.64, 19.544], [3.257, 2.222, 22.652], [4.851, 4.065, 17.314], [6.767, 1.961, 20.556], [8.506, 5.076, 24.664], [3.541, 8.58, 18.805], [1.986, 4.219, 17.235], [3.249, 3.171, 19.128], [1.596, 0.879, 20.229], [10.258, 7.479, 22.651], [6.758, 7.477, 22.647], [6.734, 7.226, 20.567], [10.259, 6.226, 24.236], [5.009, 5.075, 24.653], [1.506, 6.107, 20.629], [10.26, 2.23, 22.65], [6.958, 3.26, 18.994], [3.259, 6.221, 24.227], [3.259, 7.474, 22.643], [10.26, 0.972, 24.232], [6.76, -0.495, 22.84], [6.76, 0.97, 24.236], [3.178, 1.932, 20.666], [8.505, 0.832, 20.895], [8.51, -0.177, 24.658], [1.508, 8.888, 23.129], [3.259, 0.971, 24.236], [10.298, 7.325, 20.456], [8.514, 3.337, 21.041], [8.508, 7.518, 24.604], [3.229, 7.329, 20.435], [5.008, 7.516, 24.601], [8.511, 2.264, 24.606], [5.008, 3.633, 23.133], [6.76, 4.752, 22.842], [8.509, 3.64, 23.136], [4.877, 0.821, 20.616], [6.805, 0.565, 18.976], [10.229, 3.336, 19.014], [1.511, 7.516, 24.602], [5.01, 8.887, 23.13], [5.104, 3.373, 20.946], [8.47, 9.913, 19.404], [1.511, 5.075, 24.66], [4.263, 0.847, 17.836], [6.754, 2.226, 22.655], [9.76, 8.423, 18.797], [1.386, 9.928, 17.98], [6.714, 8.552, 18.963], [1.83, 0.714, 10.528], [1.635, 2.872, 11.661], [6.63, 1.675, 16.734], [1.967, 1.645, 13.891], [10.395, 8.527, 11.768], [8.831, 5.686, 15.256], [7.317, 8.529, 13.962], [9.834, 0.716, 18.757], [6.89, 5.798, 18.915], [10.413, 3.549, 16.272], [7.899, 7.296, 17.208], [8.508, 2.394, 12.749], [3.468, 6.144, 16.244], [3.705, 0.925, 12.218]]}, "run_times": ["melt and quench of 2 cells with the learned potential PET-MAD, 64 runs (160 atoms): 3,698 to 8,943 s each on 4 vCPUs (AMD EPYC, Intel Xeon).", "r²SCAN relaxation, 128 runs (160 atoms): 133 to 767 s each on 16 vCPUs (AMD EPYC, Intel Xeon).", "HSE06 single point, 4 runs (160 atoms): 456 to 1,087 s each on 16 vCPUs (AMD EPYC, Intel Xeon)."]}